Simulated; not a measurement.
{"material": "amorphous Al₆₉La₃₁ oxide", "family": "silicate glasses and oxynitrides", "design": {"base": "Al", "second": "La", "second_percent": 31, "third": null, "third_percent": 0, "fourth": null, "fourth_percent": 0, "nitrogen": 0}, "nominal_atomic_percent": {"Al": 27.6, "La": 12.4, "O": 60.0}, "method": "One cell of this glass, which learned potentials quenched from the melt and DFT then relaxed. One cell's values scatter about the glass's. Springs kept the hot anions from pairing. So fast a quench leaves more disorder than a real glass has, and the composition may really crystallise or unmix. VASP then calculated the cells in r²SCAN+rVV10 at one k-point, without spin. A cell counts as relaxed if no force is over 0.15 eV/Å. A learned potential proposes how the ions follow a strain or a field, and directions in which it slides are pinned. That can leave one cell's modulus a fifth too high. The moduli are Voigt's averages, an upper bound. Neighbours are counted within 1.32 times the cation's usual distance to its three nearest anions, and their means are over the cations. The mean bond length averages each kind of bond's median. The formation energy is from the elements' crystals and molecules, whose runs had their own cutoff and k-meshes, with no correction. The electrons' responses are plain r²SCAN's. The spectrum is of independent electrons on a finer mesh, with the empty bands raised by HSE06's shift. Tauc's line is fitted where α is 30,000 to 200,000 per cm, and no gap is given where it ends well below the cells' lowest transitions. The index is at 633 nm, from ε∞ in a finite field, with that spectrum's dispersion.", "check_against_measurements": {"summary": "Against measurements on dense films and bulk glasses of oxides and oxynitrides, this method's mean error, and its root-mean-square error in a change, were: density 1% low and 5% (45 cases); Young's modulus 18% low and 21% (29 cases); index 1% high and 3% (34 cases); dielectric constant κ 3% low and 37% (76 cases); Tauc gap 13% low and 23% (31 cases, and 1 with no value). Over amorphous materials of all sorts, they were 1% high and 2% for 50 bond lengths, and 1% high and 13% for 53 coordination numbers. No formation energy or thermal conductivity was compared.", "properties": {"density": {"bar": "met", "least_change_taken_as_resolved": "12%"}, "Young's modulus": {"bar": "missed, with an error in a change of 21% (23% among films), against a bar of 11% and 64% for predicting no change", "least_change_taken_as_resolved": "26%"}, "refractive index": {"bar": "missed, with an error in a change of 4.1% among films, against a bar of 3.5% and 19% for predicting no change", "least_change_taken_as_resolved": "7%"}, "dielectric constant κ": {"bar": "missed, with an error in a change of 37% (45% among films), against a bar of 15% and 90% for predicting no change", "least_change_taken_as_resolved": "45%"}, "Tauc gap": {"bar": "missed, with an error in a change of 23%, against a bar of 9% and 39% for predicting no change", "least_change_taken_as_resolved": "26%"}, "mean bond length": {"bar": "missed, with an error in a change of 2.7% among films, against a bar of 2% and 22% for predicting no change", "least_change_taken_as_resolved": "4%"}, "mean coordination number": {"bar": "missed, with an error in a change of 13% (15% among films), against a bar of 10% and 69% for predicting no change", "least_change_taken_as_resolved": "17%"}}}, "atoms_in_the_cell": {"Al": 27, "La": 13, "O": 60}, "density_g_per_cm3": 4.49, "youngs_modulus_gpa": 109.447, "mean_coordination": 5.275, "mean_bond_length_angstrom": 2.114, "formation_energy_ev_per_atom": -3.413, "static_dielectric_constant": 15.676, "refractive_index": 1.829, "tauc_gap_ev": 5.846, "bulk_modulus_gpa": 84.839, "shear_modulus_gpa": 42.587, "electronic_dielectric_constant": 3.277, "hse06_gap_between_levels_at_gamma_ev": 5.437, "failures": [], "structure_from_the_learned_potential": {"cubic_cell_side_angstrom": 10.93, "positions_angstrom": {"Al": [[1.179, 1.23, 3.93], [9.186, 1.71, 3.364], [5.89, 1.025, 4.12], [0.401, 9.673, 3.007], [3.634, 3.25, 3.969], [9.36, 8.975, 9.753], [9.824, 0.504, 0.733], [2.917, 5.492, 6.094], [7.555, 7.575, 8.162], [2.991, 10.014, 8.78], [4.575, 4.451, 8.206], [9.473, 5.509, 9.648], [9.115, 3.367, 0.782], [10.073, 10.28, 5.594], [8.306, 8.577, 3.851], [7.487, 4.602, 8.126], [0.236, 6.477, 0.529], [5.903, 9.939, 10.163], [7.021, 3.878, 2.74], [7.073, 1.44, 1.038], [0.977, 0.981, 7.172], [7.009, 9.956, 6.424], [8.795, 5.855, 5.469], [7.47, 3.266, 5.403], [5.489, 9.27, 2.398], [0.008, 7.111, 3.741], [1.0, 9.409, 0.004]], "La": [[3.401, 7.367, 10.223], [0.346, 3.715, 5.884], [3.54, 0.725, 1.243], [0.502, 7.608, 7.578], [8.83, 1.603, 8.568], [5.006, 1.313, 7.324], [7.24, 7.13, 0.728], [5.73, 6.7, 5.23], [3.004, 6.594, 2.598], [2.841, 9.304, 5.156], [4.911, 4.169, 0.43], [1.173, 3.662, 1.844], [1.696, 3.965, 9.335]], "O": [[7.669, 5.971, 6.885], [2.49, 4.286, 4.873], [8.409, 9.649, 5.299], [9.563, 7.652, 0.132], [7.218, 0.234, 7.67], [10.832, 2.489, 3.624], [1.596, 5.306, 7.215], [0.157, 10.308, 1.296], [0.168, 6.148, 9.495], [2.529, 2.149, 3.086], [7.158, 8.799, 2.582], [5.142, 9.076, 0.647], [6.616, 4.413, 4.36], [3.637, 5.304, 9.399], [10.481, 2.171, 0.593], [0.193, 9.224, 9.434], [4.713, 6.426, 0.863], [0.56, 9.277, 5.824], [2.686, 8.395, 8.162], [3.955, 4.423, 2.68], [7.067, 3.085, 7.082], [2.512, 10.198, 10.492], [0.297, 5.989, 2.44], [1.475, 7.869, 0.674], [6.098, 2.428, 2.174], [1.417, 8.189, 3.529], [6.046, 4.318, 9.095], [8.687, 3.285, 2.506], [6.489, 8.325, 6.902], [4.798, 2.23, 4.833], [7.161, 8.722, 9.703], [3.173, 7.001, 5.271], [8.523, 0.727, 1.94], [9.934, 8.503, 3.253], [10.487, 6.389, 5.306], [3.667, 2.975, 8.094], [1.811, 5.382, 0.473], [9.824, 4.902, 0.356], [9.137, 4.11, 8.608], [4.574, 5.272, 6.679], [10.208, 0.422, 6.952], [10.372, 0.125, 3.974], [2.481, 0.198, 7.579], [0.478, 2.447, 8.004], [5.731, 10.719, 5.454], [2.866, 2.682, 0.308], [7.66, 1.725, 4.455], [7.888, 2.517, 10.816], [7.962, 6.936, 4.368], [1.908, 10.643, 3.313], [6.94, 4.993, 1.43], [5.966, 0.584, 0.02], [9.101, 10.719, 10.247], [9.154, 8.287, 8.083], [4.541, 8.245, 3.458], [5.241, 0.022, 2.815], [7.846, 6.194, 9.356], [1.46, 1.548, 5.597], [9.026, 4.105, 5.417], [4.729, 10.238, 8.878]]}}, "structure_relaxed_by_dft": {"cubic_cell_side_angstrom": 10.892, "positions_angstrom": {"Al": [[1.173, 1.228, 3.918], [9.132, 1.691, 3.354], [5.856, 0.97, 4.176], [0.394, 9.638, 2.994], [3.625, 3.231, 3.969], [9.318, 8.948, 9.69], [9.781, 0.515, 0.73], [2.893, 5.452, 6.06], [7.542, 7.516, 8.12], [2.997, 9.96, 8.731], [4.56, 4.436, 8.176], [9.462, 5.515, 9.618], [9.069, 3.384, 0.787], [10.017, 10.238, 5.573], [8.274, 8.547, 3.851], [7.472, 4.575, 8.108], [0.248, 6.469, 0.539], [5.917, 9.912, 10.101], [6.973, 3.888, 2.707], [7.034, 1.458, 1.0], [0.986, 0.946, 7.145], [6.953, 9.891, 6.437], [8.751, 5.811, 5.44], [7.405, 3.243, 5.379], [5.481, 9.257, 2.386], [0.002, 7.082, 3.74], [0.987, 9.398, 10.883]], "La": [[3.379, 7.357, 10.208], [0.315, 3.678, 5.899], [3.543, 0.744, 1.216], [0.523, 7.572, 7.53], [8.815, 1.608, 8.538], [4.978, 1.312, 7.345], [7.237, 7.135, 0.742], [5.693, 6.666, 5.201], [2.994, 6.573, 2.623], [2.862, 9.3, 5.14], [4.885, 4.191, 0.423], [1.148, 3.662, 1.859], [1.681, 3.942, 9.324]], "O": [[7.637, 5.926, 6.857], [2.446, 4.258, 4.84], [8.351, 9.607, 5.301], [9.547, 7.627, 0.116], [7.184, 0.214, 7.665], [10.782, 2.473, 3.616], [1.579, 5.266, 7.185], [0.149, 10.283, 1.29], [0.206, 6.145, 9.474], [2.525, 2.14, 3.071], [7.143, 8.793, 2.582], [5.166, 9.064, 0.637], [6.572, 4.406, 4.336], [3.63, 5.317, 9.348], [10.447, 2.18, 0.616], [0.194, 9.219, 9.373], [4.713, 6.436, 0.889], [0.561, 9.262, 5.803], [2.69, 8.341, 8.12], [3.976, 4.428, 2.717], [7.049, 3.054, 7.069], [2.511, 10.168, 10.44], [0.285, 5.974, 2.43], [1.46, 7.873, 0.69], [6.038, 2.487, 2.065], [1.409, 8.16, 3.528], [6.027, 4.285, 9.066], [8.632, 3.268, 2.508], [6.444, 8.257, 6.9], [4.788, 2.214, 4.845], [7.184, 8.699, 9.651], [3.149, 6.972, 5.26], [8.464, 0.732, 1.919], [9.893, 8.47, 3.247], [10.443, 6.345, 5.296], [3.642, 2.961, 8.101], [1.843, 5.383, 0.497], [9.835, 4.889, 0.354], [9.151, 4.12, 8.552], [4.551, 5.206, 6.624], [10.158, 0.447, 6.902], [10.314, 0.119, 3.954], [2.505, 0.16, 7.505], [0.496, 2.392, 8.018], [5.641, 10.621, 5.476], [2.86, 2.685, 0.304], [7.586, 1.692, 4.436], [7.885, 2.514, 10.748], [7.928, 6.903, 4.346], [1.898, 10.606, 3.307], [6.977, 4.996, 1.385], [5.938, 0.605, 10.865], [9.073, 10.691, 10.2], [9.144, 8.212, 8.029], [4.532, 8.247, 3.462], [5.245, 0.05, 2.808], [7.815, 6.154, 9.325], [1.46, 1.548, 5.583], [8.974, 4.062, 5.379], [4.728, 10.168, 8.829]]}}, "run_times": ["melt and quench on the learned potential PET-MAD-S 1.6 (with VASP's single points, to correct its pressure), 6 runs (100 atoms): 3,634 to 6,560 s each on 4 vCPUs (AMD EPYC, Intel Xeon).", "r²SCAN+rVV10 relaxation in VASP, 6 runs (100 atoms): 495 to 1,492 s each on 16 vCPUs (AMD EPYC).", "r²SCAN response to a field in VASP, 4 runs (100 atoms): 1,449 to 2,441 s each on 16 vCPUs (AMD EPYC).", "r²SCAN+rVV10 force constants in VASP, 4 runs (100 atoms): 906 to 1,030 s each on 16 vCPUs (AMD EPYC).", "r²SCAN+rVV10 elastic constants in VASP, 6 runs (100 atoms): 1,264 to 2,963 s each on 16 vCPUs (AMD EPYC, Intel Xeon).", "HSE06 levels in VASP, 4 runs (100 atoms): 144 to 316 s each on 16 vCPUs (AMD EPYC, Intel Xeon).", "r²SCAN optical spectrum in VASP, 4 runs (100 atoms): 714 to 884 s each on 16 vCPUs (AMD EPYC, Intel Xeon)."]}